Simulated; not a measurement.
{"formula": "YAlTeO6", "space_group": "P-31c", "property": "point defect", "of": {"defect": "Cr on Te's site"}, "method": {"name": "DD-RSH-CAM supercell at one k-point, with the atoms held where r²SCAN left them after a search in PBEsol, and corrected for its size", "program": "VASP 6.6.1, with our DFT code for the band gap and the permittivities, and pydefect 0.10.1 for the correction", "known_error": "Only four levels of V to Ni in semiconductors were checked, which were 0.5 eV from measured ones on average and up to 1.2."}, "notes": ["Charges from +4 to −4 were calculated, in a supercell of 72 atoms whose images lie 9.8 Å apart. There, at one mean-value k-point, away from Γ, VASP relaxed 42 defect structures with PBEsol, and then, with r²SCAN, the best at each charge that the defect held. A relaxation stops, often at its first step in the second functional, once it is predicted to gain under 4 meV more in the first or 8 meV in the second, and that gain is counted. One that runs out of steps may have up to 50 meV left. The size correction (after Kumagai and Oba) uses a static permittivity of 11.0 to 12.0 by axis.", "An electron that might trap itself beside it wasn't sought. Only the nearest neighbours are listed, so longer bonds may be left out.", "In our tests on nine oxides of Zn, Cd or main-group metals, DD-RSH-CAM's gap was always wider than the measured one, by 0.7 eV on average. So this gap may be too wide, and levels may lie nearer one edge or both than is given.", "The remaining notes are on the crystal's structure and ground state.", "The gap in r²SCAN is typically 20 to 30% too narrow, by our tests."], "caution": "Some of these results are doubtful; see the notes after them.", "values": {"host_band_gap_eV": 7.52, "stable_charges": null, "transition_levels": [{"charges": "+1/-2", "above_valence_band_eV": null, "below_conduction_band_eV": null}, {"charges": "-2/-3", "above_valence_band_eV": null, "below_conduction_band_eV": null}, {"charges": "-3/-4", "above_valence_band_eV": null, "below_conduction_band_eV": null}]}, "structure": {"cell": {"a": 5.017, "c": 9.79}, "sites": [["Y", "2b", 0, 0, 0], ["Al", "2c", "1/3", "2/3", 0.25], ["Te", "2d", "2/3", "1/3", 0.25], ["O", "12i", 0.002, 0.3666, 0.1421]], "relaxed_in": "r²SCAN", "starting_structure": "a calculated one from the Alexandria database"}, "ground_state": {"method": "r²SCAN", "program": "our DFT code", "energy_above_hull_meV_per_atom": 0, "magnetic_order": "none"}, "notes_on_the_results": {"notes": ["VASP then ran DD-RSH-CAM on eight of the defect's structures and on the perfect cell, with the atoms held. Those are the states that were stable in r²SCAN or might become so, with any other spin that lay lowest in PBEsol but that neither of the two could hold, and the hybrid hasn't tested any other charge. The valence-band top is the perfect cell's highest level, moved by r²SCAN's step from its k-point to the true top, and the gap of 7.5 eV is DD-RSH-CAM's by our DFT code. These values leave out spin–orbit coupling, which hardly changes the ground state's gap. DD-RSH-CAM's share of exact exchange falls from 100% at short range to 29% at long range, which is the inverse of the crystal's electronic permittivity, and is half way between at 0.3 Å.", "A charge of +3 or +2 isn't counted, since in r²SCAN the last carrier at +2 lies on the host, and is repelled by the defect.", "As the Fermi level rises through the gap, the defect's charge seems to go from +3 to +2, then +1, then −2, then −3, then −4. (+3/+2) isn't settled, and came out 0.55 eV above the valence-band top and 6.97 eV below the conduction-band bottom. (+2/+1) isn't settled, and came out 2.35 eV above the valence-band top and 5.17 eV below the conduction-band bottom. (+1/−2) isn't settled, and came out 2.77 eV above the valence-band top and 4.75 eV below the conduction-band bottom. It takes more than one electron at once (negative U), and there the charge 0 lies 1.43 eV higher and −1 lies 0.22 eV higher. (−2/−3) isn't settled, and came out 4.45 eV above the valence-band top and 3.07 eV below the conduction-band bottom. (−3/−4) isn't settled, and came out 6.94 eV above the valence-band top and 0.57 eV below the conduction-band bottom.", "Counting from the valence-band top, the study from r²SCAN's energies, in HSE06's gap of 5.6 eV, has (+2/+1) at 0.70 eV; (+1/0) at 1.29 eV; (0/−1) at 2.42 eV; (−1/−2) at 3.21 eV; (−2/−3) at 4.26 eV; (−3/−4) at 5.42 eV. That puts (+2/+1) 4.94 eV, (+1/0) 4.35 eV, (0/−1) 3.21 eV, (−1/−2) 2.43 eV, (−2/−3) 1.38 eV and (−3/−4) 0.21 eV below HSE06's conduction-band bottom. Not all of that study's levels are settled.", "At a charge of +1, with one unpaired electron and 58% of the atoms' spin on one Cr and one O, it has 6 O at 1.71 to 2.10 Å, where Te had 6 O at 1.92 Å. At a charge of −2, with two unpaired electrons and 94% of the atoms' spin on one Cr, it has 6 O at 1.88 to 1.97 Å, where Te had 6 O at 1.92 Å. At a charge of +2, with two unpaired electrons and 64% of the atoms' spin on one Cr and two O, it has 6 O at 1.70 to 2.08 Å, where Te had 6 O at 1.92 Å, and lies 0.3 Å off the site. At a charge of −3, with three unpaired electrons and 99% of the atoms' spin on one Cr, it has 6 O at 1.99 Å, where Te had 6 O at 1.92 Å. At a charge of +3, with one unpaired electron and 40% of the atoms' spin on one Cr, it has 6 O at 1.66 to 2.06 Å, where Te had 6 O at 1.92 Å, and lies 0.5 Å off the site, and two O have formed a bond of 1.42 Å.", "At a charge of +2, DD-RSH-CAM leaves a force of 3.7 eV/Å, net of any in the perfect cell, on an atom, so that state might gain up to some tenths of an eV by relaxing.", "At a charge of −3 and −4 at least one starting structure didn't settle, or rearranged the whole cell, and is left out. Where Cr has a partly filled d or f shell, its levels are less sure, since its structures and spins come from semilocal functionals, and a hybrid too can misplace such a shell. At a charge of +3, +2 and +1 the host's own atoms have taken moments in the hybrid, which the runs without spin lack. That can make it far too stable, so these levels and energies can't be trusted.", "In r²SCAN another spin lay about as low at a charge of −4. The hybrid may not have been run with that spin, so such a charge may be more stable than it seems here."]}, "run_times": {"this_property": ["Our DFT code, r²SCAN DFPT permittivity and Born charges with their ground state (18 atoms, 48 k-points, further k-points of its own for the field's response): 13 s on 16 vCPUs (AMD EPYC).", "Our DFT code, RPA@r²SCAN dielectric matrix at one q-point with its ground state (18 atoms, 4 k-points, 890 empty bands, 150 eV screening cutoff): 14 s on 16 vCPUs (AMD EPYC).", "Our DFT code, DD-RSH-CAM single point (18 atoms, 32 k-points): 25 s on 16 vCPUs (Intel Xeon 6975P-C).", "Our DFT code, DD-RSH-CAM's screened stand-in single point with band energies (18 atoms, 32 k-points, bands at 1 k-point): 27 s on 16 vCPUs (AMD EPYC).", "Our DFT code, r²SCAN single point (18 atoms, 48 k-points): 6 s on 4 vCPUs (Intel Xeon 6975P-C).", "Our DFT code, HSE06 single point with band energies (18 atoms, 32 k-points, bands at 1 k-point): 27 s on 16 vCPUs (AMD EPYC).", "Our DFT code, r²SCAN single point with band energies (18 atoms, 108 k-points, bands at 4 k-points): 12 s on 4 vCPUs (Intel Xeon 6975P-C).", "Our DFT code, r²SCAN DFPT Γ-point phonons, permittivity and Born charges with their ground state (18 atoms, 48 k-points, further k-points of its own for the field's response): 51 s on 4 vCPUs (AMD EPYC 9R45).", "pydefect, finite-size charge corrections, 49 runs: 2 to 4 s each on 4 vCPUs, summing to 2.0 min.", "Its runs, timed or not, include those on the perfect crystal, and the semilocal search for the defect's structures."]}}